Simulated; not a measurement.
{"formula": "CaLa2As2", "space_group": "P4/mbm", "property": "Bader charges", "method": {"name": "r²SCAN+rVV10, with Bader's analysis of the density", "program": "our DFT code", "known_error": "In our tests on over 100 crystals, our DFT code's and VASP's mean charges of an element differed by 0.01 e in the median, and by about 0.3 e at most, in perchlorates, where our DFT code's match a calculation with all the electrons."}, "notes": ["A Bader charge is not an oxidation state: in a salt it's usually smaller, and in an alloy it also counts how the atoms share the space.", "Our own script averages the atoms' charges, and gives any maximum of the density on a bond between two like atoms of a non-metal or metalloid to those atoms.", "Electrons between the atoms, as in an electride, count as an atom's unless the density has a maximum there."], "caution": "Some of these results are doubtful; see the notes after them.", "values": {"mean_charges_e": {"Ca": null, "La": 1.36, "As": -1.78}, "mean_basin_volumes_Å3": {"Ca": 16.1, "La": 25.1, "As": 33.1}, "electrons_outside_the_atoms_per_formula_unit": null}, "structure": {"cell": {"a": 8.106, "c": 4.197}, "sites": [["Ca", "2a", 0, 0, 0], ["La", "4h", 0.1514, 0.6514, 0.5], ["As", "4g", 0.3437, 0.8437, 0]], "relaxed_in": "r²SCAN+rVV10", "starting_structure": "a calculated one from the Alexandria database"}, "ground_state": {"method": "r²SCAN+rVV10", "program": "our DFT code", "energy_above_hull_meV_per_atom": 11, "magnetic_order": "none"}, "notes_on_the_results": {"notes": ["The density has maxima away from the nuclei, whose 0.38 electrons per formula unit belong to no atom.", "Some are so faint that a small change of the density could remove them. Ca has +1.23 e with them and about +0.84 without, so its charge is not settled.", "The basins leave out 4% of the cell, where the density is under 0.001 electrons per bohr³ or belongs to no atom."]}, "run_times": {"this_property": ["Our DFT code, r²SCAN+rVV10 single point with Bader charges (10 atoms, 288 k-points): 41 s on 4 vCPUs (AMD EPYC)."]}}